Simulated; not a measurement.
{"formula": "K2TiF6", "space_group": "P-3m1", "property": "relaxed structure and formation energy", "method": {"name": "r²SCAN", "program": "dft", "known_error": "On oxides and halides in our tests, it missed measured formation enthalpies by 0.07 eV per atom and volumes by 1% on average. Its competing phases and elements may have used one too. Put on one zero, their energies agreed within 0.13 meV per atom in nine of ten, but about one magnetic run in fifty ended in another state."}, "notes": ["A learned potential took the relaxation's first steps, and DFT finished it. No distortion of lower symmetry was looked for, except any that an order of spins or orbitals brings, so the crystal may be unstable against one.", "The hull is built from a list of measured and predicted phases of these elements, in the same method. Most of those were relaxed by a learned potential and then loosely by DFT, which in a few left the potential's cell as it was.", "In our tests the cohesive energies of 22 transition metals missed by 0.4 eV per atom on average, and a compound carries its elements' errors in proportion.", "The formation energy is relative to bcc K, ω-Ti (lower in r²SCAN than its usual form) and F₂ molecules.", "The gap of a halide in r²SCAN is typically 25 to 35% too narrow, by our tests."], "values": {"formation_energy_eV_per_atom": -3.534, "energy_above_hull_meV_per_atom": 0, "cohesive_energy_eV_per_atom": 4.83, "band_gap_eV": 5.47, "gap_is_direct": false, "least_direct_gap_eV": 5.49, "density_g_per_cm3": 3.08, "volume_Å3_per_atom": 14.39, "magnetic_order": "none", "dimensions_of_bonding": 3, "is_polar": false, "nearest_neighbours_Å": {"Ti–F": 1.87, "K–F": 2.79}, "neighbours": {"K": "12 F (3 at 2.79, 6 at 2.87 and 3 at 2.98 Å) [KF₁₂ anticuboctahedron]", "Ti": "6 F at 1.87 Å [TiF₆ octahedron]", "F": "1 Ti at 1.87 Å and 4 K (1 at 2.79, 2 at 2.87 and 1 at 2.98 Å)"}, "shortest_distances_of_other_pairs_Å": {"K–Ti": 3.57, "K–K": 3.77}, "lowest_mixture_of_other_formulas": [{"formula": "K3TiF7", "space_group": "P4/mbm", "share_of_atoms": 0.611, "formation_energy_eV_per_atom": -3.404, "structure_is_by_analogy": true}, {"formula": "KTiF5", "space_group": "P2_12_12_1", "share_of_atoms": 0.389, "formation_energy_eV_per_atom": -3.588, "structure_is_by_analogy": true}], "energy_above_that_mixture_meV_per_atom": -58}, "measured": ["Measured at an unlisted temperature: a = 5.715 Å and c = 4.656 Å (Siegel, Acta Crystallographica 5, 683, 1952; COD 2310962). The relaxed volume is 1.7% smaller. In the measured cell, the relaxed fractional coordinates put every atom within 0.09 Å of its measured place.", "The measured highest Raman-active phonon that isn't an LO mode is 614 cm⁻¹, at room temperature, by Raman spectroscopy (Parker et al., Inorganic Chemistry, 2022).", "The measured refractive index is 1.456, for light polarised along c, on a powder (Swanson et al., NBS Circular 539, 1957).", "The measured refractive index is 1.476, for light polarised in the basal plane, on a powder (Swanson et al., NBS Circular 539, 1957).", "Measured: density 3.012 g/cm³ (trigonal).", "Measured: density 3.012 g/cm³ (relative density).", "Measured: volume 14.63 Å³/atom (diffraction)."], "structure": {"cell": {"a": 5.7, "c": 4.603}, "sites": [["K", "2d", "1/3", "2/3", 0.2998], ["Ti", "1a", 0, 0, 0], ["F", "6i", 0.1576, 0.8424, 0.7735]], "relaxed_in": "r²SCAN", "before_relaxation": {"source": "a measured one from the Crystallography Open Database", "space_group": "P-3m1", "cell": {"a": 5.715, "c": 4.656}, "sites": [["K", "2d", "1/3", "2/3", 0.3], ["Ti", "1a", 0, 0, 0], ["F", "6i", 0.156, 0.844, 0.756]]}}, "notes_on_the_results": {"notes": ["Learned potentials relaxed some other structures of this formula and put them higher, and DFT didn't calculate them, so one may still be lower. The nearest are in space groups P321 and P4_2/mnm, and are estimated to lie about 25 and 35 meV per atom higher.", "The relaxed crystal is itself among the listed phases, one from the Materials Project, and the Materials Project or the COD lists a sample in its space group.", "No moments survive from a start with parallel spins.", "The band gap is indirect, from a point near k = (0, 0.27, 0.32) to Γ. The least direct gap lies at Γ. Here k is in the reciprocal axes of the conventional cell."]}, "run_times": {"relaxation_and_ground_state": ["r²SCAN single point, 2 runs (9 atoms): 6 s (80 k-points, spin-polarised) and 9 s (384 k-points) on 4 vCPUs (AMD EPYC).", "r²SCAN relaxation (9 atoms, 80 k-points, 6 steps): 8 s on 4 vCPUs (AMD EPYC).", "r²SCAN single point with band energies, 2 runs (9 atoms, 80 k-points): 6 s (bands at 25 k-points) and 8 s (bands at 75 k-points) on 4 vCPUs (AMD EPYC).", "Together these used 2.5 vCPU-minutes."]}}